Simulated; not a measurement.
{"formula": "Fe2TiIn", "space_group": "P4/mmm", "property": "magnetic ground state among collinear orders", "method": {"name": "r²SCAN", "program": "dft", "known_error": "On metals of V to Ni other than oxides and halides in our tests, it told rightly whether a magnet has a net moment or is an antiferromagnet in 82 of 96, made strong magnets' net moments 14% too large on average, and gave moments to 13 of 22 that have no magnetic order. Its competing phases and elements may have used any of our builds. Put on one zero, their energies agreed within 0.13 meV per atom in nine of ten, but about one magnetic run in fifty ended in another state."}, "notes": ["The moments are spins alone, and a site's is that within a sphere whose radius is about 0.4 of its atom's shortest bond.", "Moments that are too large can reverse the polarisation's sign, as they do in iron.", "r²SCAN puts the magnetic metals Cr, Fe and Co too low in energy beside many of their compounds, so one that has been made can seem unstable, most of all where that element is among its competing phases.", "In our tests r²SCAN made most magnetic metals' net moments too large, a few by over half. A weak moment can be several times too large, and even a large one may not be real."], "caution": "Some of these results are doubtful; see the notes after them.", "structure": {"cell": {"a": 4.197, "c": 3.458}, "sites": [["Fe", "2e", 0, 0.5, 0.5], ["Ti", "1a", 0, 0, 0], ["In", "1c", 0.5, 0.5, 0]], "relaxed_in": "r²SCAN", "starting_structure": "a guess, made by putting other elements into a known structure and scaling its cell"}, "values": {"magnetic_order": "ferrimagnetic", "kind_of_order_is_decided_in_this_method": true, "net_moment_μB_per_formula_unit": 3.58, "magnetisation_T": 0.69, "site_moments_μB": {"Fe": 2.68, "Ti": -1.1, "In": -0.06}, "spin_polarisation_at_fermi_level_percent": -29, "list_of_orders": [{"order": "the ground state's order (spins opposed in all of the Fe–Ti pairs at 2.72 Å, none of the Fe–Fe pairs at 2.97 Å and none at 3.46 Å)", "energy_meV_per_magnetic_atom": 0}, {"order": "spins opposed in none of the Fe–Fe pairs at 2.97 Å and all at 3.46 Å (no moment on Ti)", "energy_meV_per_magnetic_atom": 34}, {"order": "spins opposed in 3/4 of the Fe–Ti pairs at 2.72 Å, half of the Fe–Fe pairs at 2.97 Å and none at 3.46 Å (0.6 μB on Ti)", "energy_meV_per_magnetic_atom": 101}]}, "ground_state": {"method": "r²SCAN", "program": "dft", "energy_above_hull_meV_per_atom": 203}, "notes_on_the_results": {"notes": ["By their coarse meshes of k-points, the list's energies can be several meV off.", "The polarisation is averaged over about 0.1 eV, and is negative since it favours the minority spin.", "Another structure of this formula, one from the Materials Project in space group Fm-3m, lies 27 meV per atom below the crystal.", "This is the lowest state found from nine collinear starts. The list's distances and energies, per Fe, are from rougher runs with fewer k-points, on the structure relaxed from parallel spins. Some spins of a parallel start turned over by themselves, so there is no relaxed parallel state to compare with. The list leaves out further states, from +127 up."]}}